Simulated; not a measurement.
{"formula": "FeSb2O4", "space_group": "P4_2/mbc", "property": "relaxed structure and ground state", "method": {"name": "PBE+U (U = 3.5 eV on Fe)", "program": "dft", "in_general": "The crystal is relaxed with density functional theory in a plane-wave PAW code, using PBE+U, with spin. That is PBE, a GGA functional, with Dudarev's U of 2.4 eV on V, 2.8 eV on Cr, 3.9 eV on Mn, 3.5 eV on Fe, 3.32 eV on Co, 6.2 eV on Ni, 4.38 eV on Mo and 6.2 eV on W. DFT starts from a learned potential's guess (PET-MAD or PET-OMat) where that lies near the starting structure, and from the starting structure too where the guess goes far. A few collinear magnetic orders are tried wherever a moment survives, and the relaxation keeps the starting symmetry unless such an order, or an order of the orbitals, lowers it. All this is at 0 K, for perfectly ordered crystals, without zero-point energy, spin–orbit coupling or long-range dispersion forces. Each U acts on the metal's d orbitals, made orthogonal to its neighbours' orbitals. The values are those that Wang et al. use (2021, Sci. Rep. 11, 15496), but we refitted V's, Cr's and Fe's to measured enthalpies, since theirs act on other orbitals and are too strong on these. With a U the d electrons can settle in several states. So where a magnetic ion's electrons have a choice of orbitals, or a magnet has little or no gap, the DFT code searches for the lowest state within the cell. Where its orbitals have less symmetry than the crystal, the atoms are free to follow.", "caveats": ["The reference energies of O₂, F₂, Cl₂ and each metal with a U, and most values of U, were fitted to measured formation enthalpies, which may have included this crystal's."]}, "structure": {"cell": {"a": 8.816, "c": 6.042}, "sites": [["Fe", "4d", 0, 0.5, 0.25], ["Sb", "8h", 0.1668, 0.1788, 0], ["O", "8g", 0.18, 0.68, 0.25], ["O", "8h", 0.138, 0.3997, 0]], "relaxed_in": "PBE+U (U = 3.5 eV on Fe)", "starting_structure": "a measured one from the Crystallography Open Database", "before_relaxation": {"space_group": "P4_2/mbc", "cell": {"a": 8.59, "c": 5.913}, "sites": [["Fe", "4d", 0, 0.5, 0.25], ["Sb", "8h", 0.1659, 0.1764, 0], ["O", "8g", 0.1794, 0.6794, 0.25], ["O", "8h", 0.1412, 0.3982, 0]]}}, "values": {"volume_Å3_per_atom": 16.77, "density_g_per_cm3": 5.14, "formation_energy_eV_per_atom": -1.595, "band_gap_eV": 1.91, "least_direct_gap_eV": 1.91, "magnetic_order": "antiferromagnetic", "net_spin_moment_μB_per_formula_unit": 0.0, "largest_atomic_spin_moment_μB": 3.44}, "measured": ["Measured at an unlisted temperature: a = 8.590 Å and c = 5.913 Å (Tschermaks Mineralogische und Petrographische Mitteilungen 22, 236, 1975; COD 9009583). The relaxed volume is 7.6% larger. In the measured cell, the relaxed fractional coordinates put every atom within 0.03 Å of its measured place."], "notes_on_the_results": {"notes": ["Relaxed FeSb₂O₄: space group P4_2/mbc, 28 atoms in the primitive cell, 16.77 Å³ per atom, 5.14 g/cm³", "Neighbours: Fe has 6 O (4 at 2.13 and 2 at 2.24 Å) [FeO₆ octahedron, angles 84 to 96°]. Sb has 3 O (1 at 1.96 and 2 at 2.03 Å) [SbO₃ trigonal pyramid]. O1 has 2 Sb at 2.03 Å (124° apart) and 1 Fe at 2.24 Å. O2 has 1 Sb at 1.96 Å and 2 Fe at 2.13 Å. The shortest Fe–Fe distance is 3.02 Å, Fe–Sb 3.53 Å and Sb–Sb 3.58 Å.", "Formation energy: −1.595 eV per atom, from Fe's fitted energy, rhombohedral Sb (space group R-3m) and O₂'s fitted energy.", "Magnetism: antiferromagnetic, with no net moment. Spins are opposed in all of the Fe–Fe pairs at 3.02 Å. The spins form alternating (001) layers, 3.0 Å apart. The moments within atomic spheres, whose radii are about 0.4 of each atom's shortest bond and so grow with it, are Fe ±3.44 μB.", "This is the lowest state found from 11 collinear starts. On the structure relaxed from parallel spins, rougher runs with fewer k-points give the states these energies in meV per Fe, by the share of Fe–Fe pairs that are opposed: this order (all at 3.03 Å and none at 6.23 Å), −15.3; all at 3.03 Å and half at 6.23 Å, −13.5; all at 3.03 Å and all at 6.23 Å, −11.7; half at 3.03 Å and all at 6.23 Å, −9.9; parallel, 0. With each relaxed and with the full k-points, this state lies 15.7 meV per Fe below parallel spins. The list leaves out further states, from −9.3 up.", "Occupations of the d shells' natural orbitals, out of 1 for each spin, with U = 3.5 eV on Fe: Fe, majority 1.00 × 3, 0.99 × 2 and minority 0.99, 0.13, 0.09, 0.04, 0.03.", "These electrons may settle in several states, and this is the lowest that a search found in this cell. A run that starts from free atoms' orbitals, with high parallel spins, ends instead in another insulating state. That lies 19 meV per atom above the lowest state that a search of the orbitals finds, with both on a starting guess that a learned potential had relaxed and DFT hadn't.", "Band gap (PBE+U): 1.91 eV, direct, at Γ."]}, "run_times": {"this_calculation": ["The learned potential PET-OMat, first guess at the structure, which DFT may not use (28 atoms): 13 s on 4 vCPUs (AMD EPYC).", "PBE+U single point, 16 runs: from 9 s (28 atoms, 16 k-points, light settings) to 37 s (28 atoms, 24 k-points, spin-polarised) on 4 vCPUs (AMD EPYC), summing to 5.6 min.", "PBE+U single point, 2 runs (28 atoms, 90 k-points, spin-polarised): 22 to 32 s each on 16 vCPUs.", "PBE+U search for the lowest filling of the orbitals, 2 runs (28 atoms, 8 k-points, spin-polarised, light settings): 13 to 87 s each on 4 vCPUs (AMD EPYC).", "PBE+U relaxation, 2 runs (28 atoms, spin-polarised): 55 s (24 k-points, 7 steps) and 59 s (90 k-points, 5 steps) on 16 vCPUs.", "PBE+U single point with band energies, 2 runs (28 atoms, 90 k-points, spin-polarised): 24 s (bands at 5 k-points) and 46 s (bands at 58 k-points) on 16 vCPUs (AMD EPYC).", "Together these used 93 vCPU-minutes."]}}